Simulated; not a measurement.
{"formula": "Ca5Ge2Bi", "space_group": "I4/mcm", "property": "relaxed structure and formation energy", "method": {"name": "r²SCAN", "program": "our DFT code", "known_error": "On alloys and other crystals with few anions or none in our tests, it missed measured formation enthalpies by 0.05 eV per atom and volumes by 1.5% on average. Its competing phases and elements may have used any of our builds. Put on one zero, their energies agreed within 0.13 meV per atom in nine of ten, but about one magnetic run in fifty ended in another state."}, "notes": ["A learned potential took the relaxation's first steps, and DFT finished it. No distortion of lower symmetry was looked for, except any that an order of spins or orbitals brings, so the crystal may be unstable against one.", "The values with spin–orbit coupling rest on a further run, with no atom moved and the spins started along c. All the others leave it out. In our tests on six compounds, our DFT code and VASP differed by 0.01 eV per atom on average in the coupling's effect on the formation energy.", "Without spin–orbit coupling, which lowers free atoms of Tl, Pb, Bi and Po, the cohesive energy is too high.", "A label such as Ca1 counts that element's sites, in the structure's order.", "The formation energy is relative to fcc Ca, diamond Ge and rhombohedral Bi.", "Our list of phases has no other structure of this formula, so none was compared.", "Its gap is called direct or indirect in the zone of the magnetic cell, which is twice as large as the crystal's primitive cell and folds its bands.", "Without spin–orbit coupling, the gap in r²SCAN of a compound of Pb, Bi or Po can be far wider than the real one, as it is in PbTe and Bi₂Te₃.", "r²SCAN can choose the wrong magnetic order, or give one to a crystal that really has none."], "caution": "Some of these results are doubtful; see the notes after them.", "structure": {"cell": {"a": 7.85, "c": 14.911}, "sites": [["Ca", "4c", 0, 0, 0], ["Ca", "16l", 0.1676, 0.6676, 0.1384], ["Ge", "8h", 0.3796, 0.8796, 0], ["Bi", "4a", 0, 0, 0.25]], "relaxed_in": "r²SCAN", "before_relaxation": {"source": "a calculated one from the Alexandria database", "space_group": "I4/mcm", "cell": {"a": 7.901, "c": 14.962}, "sites": [["Ca", "4c", 0, 0, 0], ["Ca", "16l", 0.168, 0.668, 0.1384], ["Ge", "8h", 0.3789, 0.8789, 0], ["Bi", "4a", 0, 0, 0.25]]}}, "values": {"formation_energy_eV_per_atom": -0.868, "energy_above_hull_meV_per_atom": 0, "cohesive_energy_eV_per_atom": 3.42, "band_gap_eV": 0.29, "gap_is_direct": false, "least_direct_gap_eV": 0.32, "density_g_per_cm3": 4.01, "volume_Å3_per_atom": 28.71, "magnetic_order": "antiferromagnetic", "kind_of_order_is_decided_in_this_method": true, "net_moment_μB_per_formula_unit": 0.0, "formation_energy_with_spin_orbit_eV_per_atom": -0.857, "band_gap_with_spin_orbit_eV": 0.28, "dimensions_of_bonding": 3, "is_polar": false, "nearest_neighbours_Å": {"Ge–Ge": 2.67, "Ca–Ge": 3.08, "Ca–Bi": 3.36}, "neighbours": {"Ca1": "4 Ge at 3.13 Å, 8 Ca at 3.58 Å and 2 Bi at 3.73 Å", "Ca2": "3 Ge (2 at 3.08 and 1 at 3.13 Å), 2 Bi at 3.36 Å and 4 Ca (2 at 3.58, 1 at 3.72 and 1 at 3.80 Å)", "Ge": "1 Ge at 2.67 Å and 8 Ca (4 at 3.08 and 4 at 3.13 Å)", "Bi": "10 Ca (8 at 3.36 and 2 at 3.73 Å)"}, "lowest_mixture_of_other_formulas": [{"formula": "Ca5GeBi2", "space_group": "Pnma", "share_of_atoms": 0.5, "formation_energy_eV_per_atom": -0.965, "structure_is_by_analogy": true}, {"formula": "Ca2Ge", "space_group": "Pnma", "share_of_atoms": 0.375, "formation_energy_eV_per_atom": -0.723, "structure_is_from": "the Materials Project"}, {"formula": "CaGe", "space_group": "Cmcm", "share_of_atoms": 0.125, "formation_energy_eV_per_atom": -0.757, "structure_is_from": "the Materials Project"}], "energy_above_that_mixture_meV_per_atom": -19}, "notes_on_the_results": {"notes": ["The hull is built from a list of measured and predicted phases of these elements, in the same method. Most of those were relaxed by a learned potential and then loosely by DFT, which in a few left the potential's cell as it was. Unlike the crystal, the competing phases and elements weren't searched for opposed orders of spins that no one atom holds, which could lower some of them.", "The relaxed crystal is itself among the listed phases, one from Alexandria.", "Each spin is spread over several atoms or lies between them. The spin density's absolute value adds up to 0.83 μB per formula unit, and the moments within atomic spheres, without their signs, to 0.16. The state that counts as parallel spins has a net moment of 0.96 μB per formula unit.", "Spin–orbit coupling changes the gap by at most a third, and on average narrows the direct gaps by under a third of the least one, so the bands are taken not to be inverted by it. Its band edges weren't searched for again with spin–orbit coupling, so its gap with that may be too wide."]}, "run_times": {"relaxation_and_ground_state": ["The learned potential PET-MAD, first guess at the structure, which DFT may not use (16 atoms): 13 s on 4 vCPUs (AMD EPYC).", "Our DFT code, r²SCAN single point, 7 runs (16 atoms): from 7 s (75 k-points, light settings) to 55 s (75 k-points, spin-polarised, light settings) on 4 vCPUs (AMD EPYC), summing to 3.1 min.", "Our DFT code, r²SCAN single point, 4 runs (16 atoms, spin-polarised): from 18 s to 23 s (both of those: 75 k-points, light settings) on 16 vCPUs (AMD EPYC), summing to 83 s.", "Our DFT code, r²SCAN relaxation, 2 runs (16 atoms, 5×5×5 k-mesh): 16 s (4 steps) and 18 s (spin-polarised, 5 steps) on 16 vCPUs (AMD EPYC).", "Our DFT code, r²SCAN single point, 16 runs (spin-polarised): from 17 s (16 atoms, 32 k-points, light settings) to 8.6 min (32 atoms, 128 k-points) on 4 vCPUs (Intel Xeon), summing to 38 min.", "Our DFT code, r²SCAN single point, 2 runs (32 atoms, 128 k-points, spin-polarised): 91 s to 1.7 min each on 16 vCPUs (Intel Xeon).", "Our DFT code, r²SCAN relaxation (32 atoms, 128 k-points, spin-polarised, 4 steps): 2.1 min on 16 vCPUs (Intel Xeon).", "Our DFT code, r²SCAN single point with band energies, 2 runs (32 atoms, 128 k-points, spin-polarised): 1.7 min (bands at 32 k-points) and 3.9 min (bands at 19 k-points) on 16 vCPUs (Intel Xeon).", "Our DFT code, r²SCAN single point with band energies (32 atoms, 16 k-points, bands at 9 k-points, spin-polarised): 86 s on 4 vCPUs (Intel Xeon).", "Our DFT code, r²SCAN+SOC single point with band energies (32 atoms, 16 k-points, bands at 9 k-points): 13 min on 16 vCPUs (Intel Xeon).", "Together these used 9.9 vCPU-hours."]}}